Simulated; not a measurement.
{"material": "amorphous Ge₃₆As₁₈Te₄₆", "family": "selector and phase-change alloys", "design": {"base": "Te", "second": "Ge", "second_percent": 36, "third": "As", "third_percent": 18, "fourth": null, "fourth_percent": 0}, "nominal_atomic_percent": {"As": 18.0, "Ge": 36.0, "Te": 46.0}, "method": "One cell of this glass, which learned potentials quenched from the melt and DFT then relaxed. One cell's values scatter about the glass's. The melts were cooled under a load, which was chosen to bring six trial glasses near their measured densities. So fast a quench leaves more disorder than a real glass has, and the composition may really crystallise or unmix. The cells were relaxed in r²SCAN+rVV10 at one k-point, without spin, first by VASP and then more tightly by our DFT code, which moved this cell's atoms by up to 0.99 Å. The density, the neighbours, the spectrum and HSE06's levels are our DFT code's, of the cells as it left them. The moduli, the formation energy and any dielectric constant are VASP's, of the cells as VASP had left them. A cell counts as relaxed if no force is over 0.15 eV/Å. A learned potential proposes how the ions follow a strain or a field, and directions in which it slides are pinned. That can leave one cell's modulus a fifth too high. The moduli are Voigt's averages, an upper bound. Neighbours are counted within 0.4 Å of the sum of their covalent radii but not across four-membered rings, and their means are over the atoms. The mean bond length averages each kind of bond's median. The formation energy is from the elements' crystals and molecules, whose runs had their own cutoff and k-meshes, with no correction. The electrons' responses are plain r²SCAN's. The spectrum is our DFT code's, of independent electrons on a 2×2×2 mesh, with the empty bands raised by HSE06's shift. Tauc's line is fitted where α is 100,000 to 400,000 per cm. The index is at 1550 nm, from that spectrum alone. The index leaves out the defects' absorption, below the Tauc gap or under 0.25 eV in r²SCAN. A nearly gapless cell's index can be a fifth from the others'. In plain r²SCAN this cell's gap is 0.52 eV at Γ, but 0.33 eV on the spectrum's mesh, so a gap at Γ overstates its band gap.", "check_against_measurements": {"summary": "Against measurements on chalcogenide films and glasses, this method's mean error, and its root-mean-square error in a change, were: density 3% low and 4% (32 cases, and 1 with no value); Young's modulus 14% low and 20% (32 cases); index 7% high and 11% (18 cases); dielectric constant κ 4% high and 24% (8 cases, and 2 with no value); Tauc gap 22% low and 29% (27 cases). Over amorphous materials of all sorts, they were 1% high and 2% for 50 bond lengths, and 1% high and 13% for 53 coordination numbers. Between like materials the Tauc gap did no better than predicting no change. There were too few cases to judge dielectric constant κ. No formation energy or thermal conductivity was compared. The check didn't have our DFT code's relaxation, spectra and levels, so the errors with those are untested.", "properties": {"density": {"bar": "met", "least_change_taken_as_resolved": "10%"}, "Young's modulus": {"bar": "missed, with an error in a change of 20%, against a bar of 13% and 44% for predicting no change", "least_change_taken_as_resolved": "22%"}, "refractive index": {"bar": "missed, with an error in a change of 11%, against a bar of 3.5% and 22% for predicting no change", "least_change_taken_as_resolved": "13%"}, "mean bond length": {"bar": "missed, with an error in a change of 2.7% among films, against a bar of 2% and 22% for predicting no change", "least_change_taken_as_resolved": "4%"}, "mean coordination number": {"bar": "missed, with an error in a change of 13% (15% among films), against a bar of 10% and 69% for predicting no change", "least_change_taken_as_resolved": "17%"}}, "failed": {"Tauc gap, between like materials": "an error in a change of 29%, against a bar of 9% and 24% for predicting no change"}}, "atoms_in_the_cell": {"As": 18, "Ge": 36, "Te": 46}, "density_g_per_cm3": 5.38, "youngs_modulus_gpa": null, "mean_coordination": 2.88, "mean_bond_length_angstrom": 2.631, "formation_energy_ev_per_atom": 0.079, "refractive_index": 4.632, "tauc_gap_ev": null, "bulk_modulus_gpa": null, "shear_modulus_gpa": null, "hse06_gap_between_levels_at_gamma_ev": 0.746, "failures": ["It gave no response to a field. As VASP had left it, its gap in r²SCAN is under 0.25 eV on the spectrum's finer mesh, which is too narrow for a finite field, and its response is left out."], "structure_from_the_learned_potential": {"cubic_cell_side_angstrom": 14.474, "positions_angstrom": {"As": [[11.79, 10.018, 8.387], [6.603, 10.273, 4.914], [8.347, 7.065, 8.958], [4.94, 7.705, 6.919], [2.51, 0.862, 6.717], [11.049, 1.783, 2.59], [6.267, 5.93, 9.655], [11.55, 8.308, 13.001], [12.093, 6.861, 0.516], [4.313, 9.828, 5.756], [9.518, 12.183, 6.388], [13.83, 2.439, 14.21], [9.439, 14.023, 4.744], [11.594, 0.868, 4.87], [0.609, 4.576, 14.338], [6.193, 6.306, 3.694], [0.714, 5.205, 11.967], [5.914, 0.176, 8.966]], "Ge": [[5.789, 11.439, 2.911], [0.768, 10.654, 1.445], [5.859, 7.32, 11.684], [3.872, 13.416, 5.821], [10.217, 13.68, 8.192], [10.08, 2.509, 5.983], [7.149, 4.887, 5.396], [9.639, 9.81, 2.148], [8.558, 4.986, 13.364], [6.589, 11.526, 11.935], [3.861, 2.682, 5.739], [0.82, 0.675, 11.935], [2.744, 3.211, 14.118], [13.915, 9.046, 12.974], [8.868, 6.233, 6.661], [5.239, 5.804, 1.234], [13.894, 13.018, 2.518], [0.909, 2.974, 10.948], [10.16, 12.621, 10.433], [3.48, 0.804, 8.973], [5.104, 3.342, 12.672], [9.832, 12.443, 2.854], [7.476, 11.385, 14.285], [11.151, 5.004, 3.665], [13.226, 11.605, 7.071], [7.022, 12.253, 6.314], [3.742, 9.118, 14.297], [1.595, 5.351, 8.141], [0.532, 9.979, 4.512], [11.205, 1.895, 11.001], [4.151, 6.576, 4.881], [11.812, 7.336, 4.355], [13.364, 8.0, 8.837], [6.385, 13.95, 11.33], [12.848, 4.867, 11.387], [13.382, 2.42, 2.189]], "Te": [[1.621, 0.705, 14.469], [13.761, 4.77, 3.135], [5.047, 12.259, 8.235], [12.54, 11.574, 4.484], [8.615, 10.471, 10.577], [6.685, 3.682, 0.453], [7.044, 9.237, 8.329], [1.306, 11.204, 6.894], [1.006, 8.025, 0.338], [7.898, 7.608, 13.214], [11.411, 3.66, 13.217], [9.766, 6.185, 1.492], [0.444, 0.807, 3.543], [11.448, 6.927, 10.711], [12.764, 14.47, 12.106], [12.75, 14.091, 7.791], [3.176, 4.162, 2.115], [2.985, 11.732, 0.255], [9.721, 8.423, 5.511], [7.456, 3.964, 10.887], [5.779, 3.63, 7.261], [4.656, 2.06, 3.325], [14.011, 7.76, 5.752], [5.04, 0.461, 13.214], [8.313, 3.007, 4.128], [4.632, 9.762, 11.635], [6.29, 9.457, 1.193], [3.367, 12.432, 3.162], [13.253, 3.178, 9.37], [13.647, 11.442, 13.911], [3.904, 6.112, 12.831], [12.487, 11.272, 10.571], [7.361, 13.292, 1.728], [6.246, 0.075, 5.296], [2.223, 4.776, 5.534], [3.132, 8.66, 3.659], [11.467, 13.954, 1.328], [10.009, 10.899, 14.156], [3.19, 3.376, 9.713], [11.067, 4.805, 6.91], [2.993, 7.553, 8.658], [0.619, 9.172, 10.662], [9.096, 1.538, 8.204], [1.971, 13.536, 10.242], [12.284, 8.98, 2.241], [8.955, 14.319, 12.076]]}}, "structure_relaxed_by_dft": {"cubic_cell_side_angstrom": 14.478, "positions_angstrom": {"As": [[11.976, 10.278, 8.304], [6.685, 10.25, 4.845], [8.177, 6.832, 9.088], [4.981, 7.609, 6.792], [2.496, 0.669, 6.854], [10.94, 1.693, 2.451], [6.067, 5.701, 9.748], [11.422, 8.278, 13.15], [11.975, 6.919, 0.674], [4.381, 9.758, 5.654], [9.549, 12.189, 6.277], [13.795, 2.593, 14.247], [9.378, 13.916, 4.54], [11.509, 0.726, 4.707], [0.511, 4.78, 14.3], [6.475, 6.56, 3.692], [0.797, 5.284, 11.895], [5.962, 0.143, 8.979]], "Ge": [[5.846, 11.333, 2.793], [0.91, 10.833, 1.588], [5.723, 7.308, 11.651], [3.923, 13.328, 5.865], [10.265, 13.685, 8.084], [10.079, 2.407, 5.904], [7.197, 4.875, 5.279], [9.55, 9.449, 2.273], [8.465, 4.888, 13.502], [6.682, 11.371, 11.818], [3.544, 2.694, 5.911], [0.842, 0.694, 12.046], [2.731, 3.506, 14.319], [13.796, 9.129, 13.335], [8.883, 6.023, 6.802], [5.377, 5.898, 1.421], [14.073, 13.153, 2.624], [0.992, 2.968, 11.058], [10.177, 12.608, 10.323], [3.515, 0.71, 9.061], [5.173, 3.233, 12.825], [9.95, 12.239, 2.742], [7.508, 10.943, 14.167], [10.963, 5.08, 3.817], [13.404, 11.859, 7.041], [7.045, 12.314, 6.175], [2.859, 9.03, 13.378], [1.65, 5.236, 8.478], [0.586, 9.879, 4.625], [11.361, 2.072, 10.803], [4.203, 6.251, 4.596], [11.746, 7.323, 4.633], [13.841, 8.538, 8.603], [6.467, 13.842, 11.331], [12.992, 5.172, 10.941], [13.262, 2.508, 2.209]], "Te": [[1.413, 0.939, 0.176], [13.518, 4.889, 3.118], [5.223, 12.235, 8.173], [12.697, 11.596, 4.511], [8.717, 10.451, 10.425], [6.58, 3.613, 0.704], [6.964, 8.905, 8.064], [1.432, 11.226, 6.913], [0.899, 8.087, 0.761], [7.812, 7.492, 13.142], [11.31, 4.196, 12.663], [9.578, 6.416, 1.599], [0.286, 1.009, 3.748], [11.813, 7.053, 9.643], [12.768, 0.192, 12.115], [12.783, 14.295, 7.736], [3.031, 4.572, 2.407], [2.96, 11.969, 0.272], [9.733, 8.371, 5.905], [7.407, 3.809, 11.008], [5.631, 3.771, 7.12], [4.314, 2.304, 3.413], [14.009, 7.622, 5.966], [5.188, 0.509, 13.229], [8.294, 2.903, 4.058], [4.749, 9.732, 11.047], [5.994, 9.319, 1.094], [3.537, 12.598, 2.971], [13.493, 3.095, 9.285], [13.645, 11.585, 14.145], [3.767, 6.401, 13.112], [12.568, 11.495, 10.547], [7.522, 13.002, 1.485], [6.244, 0.144, 5.258], [1.549, 4.353, 5.976], [3.282, 8.608, 3.526], [11.621, 13.889, 1.319], [10.197, 10.479, 14.24], [3.329, 3.256, 9.886], [11.149, 4.628, 6.927], [3.04, 7.546, 8.565], [0.966, 9.035, 11.316], [9.065, 1.494, 8.141], [2.078, 13.491, 10.49], [12.241, 8.918, 2.504], [9.021, 14.31, 12.002]]}}, "structure_as_vasp_had_left_it": {"cubic_cell_side_angstrom": 14.478, "positions_angstrom": {"As": [[11.922, 10.036, 8.489], [6.632, 10.166, 4.836], [8.289, 7.149, 8.97], [5.022, 7.522, 6.901], [2.549, 0.776, 6.687], [10.99, 1.771, 2.553], [6.232, 5.959, 9.618], [11.492, 8.399, 13.004], [12.001, 6.882, 0.501], [4.397, 9.671, 5.772], [9.622, 12.177, 6.349], [13.879, 2.475, 14.181], [9.425, 14.035, 4.771], [11.604, 0.825, 4.828], [0.744, 4.584, 14.308], [6.217, 6.343, 3.681], [0.78, 5.231, 11.926], [5.97, 0.105, 8.829]], "Ge": [[5.614, 11.35, 2.903], [0.824, 10.719, 1.571], [5.729, 7.486, 11.575], [3.996, 13.449, 5.765], [10.306, 13.633, 8.225], [10.179, 2.524, 6.047], [7.194, 4.907, 5.373], [9.536, 9.803, 2.267], [8.596, 5.168, 13.347], [6.71, 11.566, 11.854], [3.826, 2.668, 5.72], [0.847, 0.657, 11.959], [2.831, 3.11, 14.115], [13.906, 9.083, 13.202], [8.892, 6.208, 6.735], [5.363, 5.804, 1.218], [13.897, 13.012, 2.623], [0.971, 2.955, 10.981], [10.284, 12.642, 10.515], [3.526, 0.757, 8.939], [5.184, 3.341, 12.627], [9.708, 12.431, 2.837], [7.343, 11.218, 14.26], [11.052, 4.998, 3.651], [13.327, 11.605, 7.138], [7.084, 12.143, 6.28], [3.479, 9.265, 13.831], [1.51, 5.243, 8.084], [0.551, 9.84, 4.66], [11.182, 2.023, 11.062], [4.086, 6.432, 4.854], [11.758, 7.3, 4.41], [13.651, 8.133, 8.958], [6.477, 13.968, 11.228], [12.894, 4.901, 11.411], [13.338, 2.456, 2.154]], "Te": [[1.557, 0.694, 0.071], [13.641, 4.869, 2.986], [4.989, 12.202, 8.094], [12.552, 11.494, 4.574], [8.768, 10.537, 10.609], [6.822, 3.681, 0.413], [6.986, 9.236, 8.141], [1.37, 11.077, 7.025], [0.974, 8.031, 0.616], [7.725, 7.749, 13.194], [11.431, 3.822, 13.316], [9.653, 6.22, 1.477], [0.36, 0.872, 3.616], [11.591, 6.982, 10.609], [12.757, 0.095, 12.124], [12.849, 14.098, 7.816], [3.23, 4.175, 2.07], [2.904, 11.846, 0.258], [9.757, 8.437, 5.65], [7.514, 4.025, 10.806], [5.746, 3.663, 7.211], [4.669, 2.112, 3.277], [13.985, 7.561, 5.794], [4.935, 0.532, 12.962], [8.352, 2.933, 4.212], [4.68, 10.011, 11.253], [5.853, 9.368, 1.073], [3.288, 12.536, 3.283], [13.278, 3.131, 9.425], [13.537, 11.483, 14.149], [3.826, 6.357, 12.899], [12.647, 11.343, 10.62], [7.234, 13.161, 1.684], [6.386, 0.032, 5.27], [1.971, 4.548, 5.479], [3.092, 8.569, 3.624], [11.439, 13.941, 1.37], [9.938, 10.812, 14.259], [3.221, 3.326, 9.659], [11.128, 4.823, 7.023], [2.937, 7.444, 8.501], [0.799, 9.165, 11.005], [9.208, 1.509, 8.275], [1.92, 13.547, 10.183], [12.169, 8.97, 2.315], [8.991, 14.439, 12.071]]}}, "electronic_dielectric_constant": null, "notes_on_the_results": {"why_null": "Values of tauc_gap_ev that aren't known to be sound are left out. Values of youngs_modulus_gpa, bulk_modulus_gpa and shear_modulus_gpa that aren't known to be sound are left out."}, "run_times": ["melt and quench on a learned NEP in LAMMPS, and an anneal on PET-MAD-S 1.6, 6 runs (100 atoms): 1,015 to 1,423 s each on 4 vCPUs (AMD EPYC).", "r²SCAN+rVV10 relaxation in our DFT code, 6 runs (100 atoms): 112 to 391 s each on 8 vCPUs (Intel Xeon).", "r²SCAN optical spectrum and HSE06 levels in our DFT code, 6 runs (100 atoms): 126 to 176 s each on 16 vCPUs (AMD EPYC, Intel Xeon)."]}